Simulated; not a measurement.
{"film": "Mo", "face": "Mo(110)", "precursor": "MoCl4", "co_reactants": ["O2", "NH3"], "about": "A calculated cycle of thermal atomic layer deposition (ALD), in growth on one face of the film itself, so it says nothing of nucleation on another material. Its values are calculated, and use a measurement only where they say so. The precursor and the process may never have been tried, and volatility wasn't calculated. * marks an adsorbed species, (g) a gas and (s) a solid. Formulas show which atoms are joined, and no multiple bonds.", "caveat": "In rev-vdW-DF2's tests of this slab with Cl, CO and an adatom, a finer k-mesh than the energies' moved an energy of adsorption by up to 0.03 eV (1.5%), a wider cell (where the site was the same) by 0.02 eV (0.8%), and more held layers by 0.02 eV (0.9%), where the percentages are of those energies' mean size.", "series": ["Thermal ALD on Mo(110) with O2 and then NH3, in which the metal's precursor changes", "Thermal ALD on Mo(110) from MoCl4, in which the co-reactant changes", "Thermal ALD from MoCl4 and O2 and then NH3, in which the film or its face changes"], "conditions": "MoCl4 at 10 Pa for 2 s, then O2 at 100 Pa for 10 s, then NH3 at 100 Pa for 10 s, each followed by 5 s in vacuum. Single MoCl4 units are in equilibrium with larger molecules, which are taken to land as such units with no barrier.", "method": {"slab": "The slab was cut from the crystal at rev-vdW-DF2's lattice (a = 3.149 Å), and is 6.7 Å thick, with its lowest 50% of atoms held.", "dft": "Plane-wave PAW DFT in our DFT code. Each adsorbed fragment and each step was calculated alone on a slab about 11 to 14 Å wide. Learned potentials proposed poses and paths, and rev-vdW-DF2 gave the structures and the adsorbates' harmonic vibrations. r²SCAN+rVV10, optB88-vdW and RPBE are single points on those. optB88-vdW is close kin to rev-vdW-DF2, so their agreement shows little. RPBE has no dispersion, and can leave a molecule unbound on those structures, which acts as a false barrier to its landing, so its kinetics means little for bulky precursors.", "network": "The steps were listed by rule: the loss of each ligand, the scissions of small fragments, chosen transfers of H and of ligands, and the ways to volatile products. A step outside that list may be faster. A metal complex or silane that any of our cycles doses is taken only in the pose in which it lands, even where a step makes it on the face. Some have a form that is lower by 0.2 to about 2 eV, so such a step can be far too slow.", "rates": "Harmonic transition-state theory, on the adsorbates' own modes less a saddle's lowest, with those under 50 cm⁻¹ raised to that, and ideal gases with their full entropy. There's no tunnelling, and equivalent paths count once. Diffusion and a molecule's landing in its adsorbed state are assumed to have no barrier. An atom joins or leaves a solid, with no barrier, as a bare adatom. On a flat face a lone one usually lies well above the solid, so the last ligand may leave more easily at a real step or island. A metal atom can also do so with one of the face's O, as at a kink, and in a further run with one halogen. Either can give etching, which may or may not be real. Where DFT's layers of a compound film's own elements, or of Al or Zn, gather into islands, atoms also pass straight between those and the solids, which can speed etching as well as growth, though a step's values are a lone adatom's. Other atoms first have to leave theirs.", "simulation": "Our own mean-field rate equations, with 15 sites a nm² and nothing fitted to measurements, ran from the clean face for up to 100 cycles. Residues can go on building up for thousands, so even a growth that isn't marked as still changing may later fall, or stop. By-products never return, one with a metal, Si or B but no C or H leaves no faster than its vapour pressure in that functional allows (where it isn't also a reactant, and the calculated solids and 100 Pa of O2 can make it up; RPBE's is often many powers of ten above the others', and can give false etching), and the face keeps its structure. In a cycle, residues stay on top and block the face, and a solid that their chemical potentials favour is only noted. The precursor was also run by itself, on the steps that all its cycles on this face share, and once more with its metal's carbides, nitrides, oxides and phosphides free to grow and one atomic layer of the film within reach. Any carbon of its own can also become graphite, with no barrier, in a third such run, and in no other. In those three its own O, and its N except on a nitride, are crowded as its other fragments are. No other solid has a surface of its own, so the model can miss the growth of an oxide that ends a real window. The cycles ended sooner only where they repeated exactly, or were very slow to integrate. Any others are marked as still changing if their deposit varied by over 5% plus 0.005 atoms a nm² in the last 30, unless they swing. A swing's mean can depend on the time steps. Bare foreign adatoms that are under 1e-20 a site name no solid, unless the face also holds islands of them, or bare carbon chains.", "crowding": "A fragment's binding weakens as in DFT's layers of it, or of one with the same two or more atoms other than H, and steeply beyond the densest, which a small cell can make too sharp for a large ligand. Any other, and NH3, is raised by the layer's spreading pressure times its van der Waals footprint, and if it's volatile by at most its binding. Any attraction in DFT's layers is left out, unless single atoms gather into islands. A gas with a calculated vapour pressure counts as volatile above 1e-4 Pa, a sharp switch that can itself start or stop the growth. Only this cycle's own layers lend their curves, so another cycle on this face may crowd the same fragment differently. A molecule that may lie on top of the layer takes almost no room, so one that evaporates slowly can pile up past a layer. A metal complex's saddle is raised as its reactants are, and any other by the mean of its two sides. There are no hydrogen bonds between unlike species, so NH3 and H2O are hindered too much. In 5678 of our rev-vdW-DF2 calculations of a fragment or a saddle in a layer of another, made after this rule was chosen, the mean rise was 0.52 eV, and 0.80 eV by this rule, whose mean error was 0.50 eV (77% of the rises' mean size). 40% of those layers were of O, CO, Cl or F, and 75% on pure metals. A full layer can jam, since a step's products need their whole size in it, which can give a false lack of growth. Growth can be very sensitive to those sizes: making one residue 7% smaller cut one cycle's a hundredfold, and giving fragments that differ only in H their own sizes, in place of one, moved some onsets by over 200 K, in several functionals alike. The model also assumes that H crowds only H, that bare metal atoms crowd only each other, that a co-reactant's own O, N, halogen, Si, B, Al or Zn species crowd only each other (but for O beside a halide or oxide precursor), and that all the rest crowd each other. In DFT's layers those groups do crowd each other. The assumption stands in for a real layer's defects and for reactions on top of it, so the groups' amounts can add up to more than a real face holds. One further run has a single group."}, "checks_against_measurements": ["This model missed our pass mark against published processes (70% of each outcome right, and temperatures within 50 K, better than guessing their median and 75% in order). So did an earlier version, whose cases guided its changes. It ran at its own doses, on flat faces, and is fitted to no case, but wasn't built blind to any. Growth counted, self-limited or not, at any temperature that the paper tried, unless one foreign solid stayed favoured. The figures are rev-vdW-DF2's. Its new cases are too few for a pass. Of 6 processes that grew the metal, it grew it in 3, but all of those are just old cases with one more dose. In 6 that grew an oxide or a nitride, it grew no metal, but nothing else either. For 7 precursors, its temperatures of decomposition were a mean 219 K from the published ones (42% of the absolute temperature; +162 K with its sign), or 120 K (23%; +40 K) if their carbon can become graphite, against 85 K for guessing their median. Many of the published ones are only upper bounds, and one is disputed. On the old cases, which are no test of the changes, it grew the metal in 19 of the 24 that did (RPBE in 4, and rev-vdW-DF2 in 2 if every adsorbate crowds every other), and wrongly in 3 of the 11 that didn't. It was off by 78 K (16%; +58 K) in 18 lowest reported temperatures of growth, against 47 K for guessing, and by 267 K (50%; +255 K) in 8 of decomposition, or 126 K (24%; +37 K) with graphite, against 86 K. Temperatures outside 50 to 650 °C count as those ends, and without graphite 9 of the 15 precursors didn't decompose below 650 °C. Most of the processes that grew the metal burn the ligands of Ru, Rh or Ir, and none confirms the model's growth from a chloride, or of a silicide or an aluminide.", "Against the tabulated enthalpies of 26 whole reactions of 12 precursors (halides, carbonyls and RuO₄), for each molecule of precursor, the mean absolute error was 1.57 eV (47% of the mean size) in rev-vdW-DF2, 1.59 (47%) in r²SCAN+rVV10, 1.94 (57%) in optB88-vdW and 1.76 (52%) in RPBE. Every one was too far uphill in every method, so the methods' spread doesn't show this error. VASP repeated three of them in all but RPBE, and was a further 0.05 to 0.36 eV uphill (2% to 13% of the error). In rev-vdW-DF2, 93 differences between them of over 0.3 eV (5.1 on average) were 15% off, and 95% had the right sign. So rev-vdW-DF2 missed our pass mark (0.5 eV and 15%). For 3 that burn two precursors' ligands, the mean absolute error was 5.53 eV (8.9% of the mean size) in rev-vdW-DF2, 4.46 (7.1%) in r²SCAN+rVV10, 5.67 (9.1%) in optB88-vdW and 4.88 (7.8%) in RPBE. So rev-vdW-DF2 missed our pass mark (the same).", "Against 15 barriers of small molecules on Ru, Rh, Ir and NiAl, derived from measurements (three are those of functionals that match molecular beams, one of them RPBE), the mean absolute error was 0.41 eV (46% of the mean size) in rev-vdW-DF2, 0.50 (55%) in r²SCAN+rVV10, 0.35 (39%) in optB88-vdW and 0.16 (18%) in RPBE. On average rev-vdW-DF2 put the 7 from the gas 0.56 eV (77%) too low, the 5 splittings on the surface 0.29 eV (31%) too low and the 3 recombinations 0.28 eV (22%) too high. In rev-vdW-DF2, 29 differences between them of over 0.2 eV (0.87 on average) were 58% off, and 86% had the right sign. So rev-vdW-DF2 missed our pass mark (0.2 eV and 25%, with differences under 50% off and 85% right in sign). RPBE met it. Trends between faces are barely tested. No measured case had a halogen, a precursor or a large ligand, or was on Mo or a silicide.", "Against 9 binding energies of H, O and small molecules on Ru, Rh and Ir, derived from measurements, the mean absolute error was 0.33 eV (29% of the mean size) in rev-vdW-DF2, 0.49 (43%) in r²SCAN+rVV10, 0.33 (29%) in optB88-vdW and 0.29 (25%) in RPBE. In rev-vdW-DF2, all of them were too strong. RPBE's error is mostly that of NH₃ and two alkanes, which it binds too weakly or not at all. In rev-vdW-DF2, 7 differences between them of over 0.2 eV (0.61 on average) were 25% off, and 100% had the right sign. So rev-vdW-DF2 missed our pass mark (0.2 eV and 25%, with differences under 50% off and 85% right in sign). Trends between faces are barely tested. No measured case had a halogen, a precursor or a large ligand, or was on Mo or a compound."], "this_network": {"fragments": 34, "steps": {"with a saddle": 45, "with no saddle on their lowest proposed path": 4, "with an estimated top": 2, "dropped, since a fragment of theirs falls apart by itself": 2, "left out for want of a value": 1}, "layers": 9, "left_out": ["MoCl* + H* → Mo* + HCl*"]}, "how_steps_are_given": "Each functional's list is the reaction energy and the barrier (electronic, in eV), and log10 of the rate constant per second at 200, 300 and 400 °C. All are for the bare face, and count from reactants that lie apart, so crowding changes them. A rate is the constant times each reactant's coverage, and a landing's is for one site at its dose's pressure. The bonds and the prefactor are rev-vdW-DF2's, and the prefactor goes with the electronic barrier at 300 °C. The lists of fastest steps rank only scissions, chosen transfers and desorption, and not additions or most other reverse steps, which may be faster.", "cycle": {"simulation": "rev-vdW-DF2's at 400 °C", "outcome": "no growth of Mo, with solid MoO2 favoured", "route": "A closed route for one unit of film, which doesn't run at any useful rate. It's pieced together from the commonest steps in any of that simulation's cycles, with a preference for taking up a co-reactant and for ordinary by-products. On balance this route takes up no O2.", "net": {"reaction": "MoCl4(g) + 4/3 NH3(g) → Mo(s) + 2/3 N2(g) + 4 HCl(g)", "electronic energy, and free energy at 200, 300 and 400 °C with each gas at 1 bar, in eV": {"rev-vdW-DF2": [1.59, -0.12, -0.39, -0.67], "r²SCAN+rVV10": [2.16, 0.45, 0.18, -0.1], "optB88-vdW": [1.83, 0.12, -0.15, -0.43], "RPBE": [1.76, 0.06, -0.22, -0.5]}, "agreement": "The functionals disagree on the sign at 300 °C, where they differ by up to 0.57 eV, or 243% of its mean size.", "by_other_methods": {"about": "Enthalpy at 298 K, partly from measurement. The gases and the solid's free atoms are in each method, in Gaussians, with rev-vdW-DF2's vibrations. The atoms condense by their elements' measured enthalpies of sublimation (CRC Handbook, 2000), and a compound forms from its elements in rev-vdW-DF2. It has no spin–orbit coupling, whose lowering of a heavy atom would put deposition further downhill. No rate or simulation uses it. Against the tabulated enthalpies of 12 reductions of gaseous halides and oxides by H₂, the mean absolute error was 0.46 eV (20% of the mean size) in ωB97M-V, 0.55 (23%) in ωB97M(2) and 0.35 (15%) in CCSD(T). So ωB97M-V missed our pass mark (0.5 eV and 15%). On the 26 reactions by which the slabs' methods were checked, the mean absolute error was 0.72 eV (21% of the mean size) in ωB97M-V, 0.85 (25%) in ωB97M(2) and 0.32 (9.4%) in CCSD(T). On the 3 that burn ligands, the mean absolute error was 1.68 eV (2.7% of the mean size) in ωB97M-V, 1.68 (2.7%) in ωB97M(2) and 0.32 (2.1%) in CCSD(T) (on the 1 that gave a value). No scored case had Rh or Ir.", "enthalpy_at_25_°C_eV": {"CCSD(T)": 0.02, "ωB97M-V": 0.2, "ωB97M(2)": 0.32}}}, "doses": [{"dose": "MoCl4", "sum": "MoCl4(g) + 4 H* → Mo(s) + 4 HCl(g)", "steps": [{"step": "MoCl4(g) → MoCl4*", "rev-vdW-DF2": [-5.74, 0.0, 3.7, 3.7, 3.6], "r²SCAN+rVV10": [-5.91, 0.0, 3.7, 3.7, 3.6], "optB88-vdW": [-5.64, 0.0, 3.7, 3.7, 3.6], "RPBE": [-3.59, 0.0, 3.7, 3.7, 3.6]}, {"step": "MoCl4* → MoCl2* + 2 Cl*, with no saddle by assumption", "note": "Many starts of MoCl4* fell apart as they relaxed on the learned potential PET-MAD, so the simulation lets it split and rejoin with no saddle, beside any path that has one. DFT didn't test that.", "reaction_energy_eV": {"rev-vdW-DF2": -0.99, "r²SCAN+rVV10": -0.95, "optB88-vdW": -0.99, "RPBE": -1.17}}, {"step": "MoCl2* → MoCl* + Cl*", "rev-vdW-DF2": [0.04, 0.38, 8.8, 9.5, 10.0], "r²SCAN+rVV10": [-0.01, 0.35, 9.1, 9.8, 10.2], "optB88-vdW": [0.06, 0.4, 8.6, 9.3, 9.9], "RPBE": [0.11, 0.49, 7.7, 8.6, 9.2], "bonds_at_the_saddle": "Mo–Cl 2.88 Å", "log10_prefactor": 12.8}, {"step": "MoCl* → Mo* + Cl*", "rev-vdW-DF2": [-0.3, 0.09, 11.7, 11.9, 12.0], "r²SCAN+rVV10": [-0.32, 0.08, 11.8, 12.0, 12.1], "optB88-vdW": [-0.28, 0.09, 11.7, 11.9, 12.0], "RPBE": [-0.19, 0.14, 11.2, 11.5, 11.6], "bonds_at_the_saddle": "Mo–Cl 2.72 Å", "log10_prefactor": 12.7}, {"step": "Mo* → Mo(s)", "reaction_energy_eV": {"rev-vdW-DF2": -1.12, "r²SCAN+rVV10": -1.18, "optB88-vdW": -1.03, "RPBE": -0.99}}, {"step": "HCl* → HCl(g)", "times": "4", "rev-vdW-DF2": [0.36, 0.36, 10.5, 11.1, 11.4], "r²SCAN+rVV10": [0.43, 0.43, 9.8, 10.4, 10.9], "optB88-vdW": [0.37, 0.37, 10.4, 11.0, 11.3], "RPBE": [-0.06, 0.0, 13.0, 13.1, 13.1], "log10_prefactor": 14.2}, {"step": "Cl* + OH* → HCl* + O*", "times": "4", "note": "Its lowest proposed path had no saddle. Any further barrier is the height of a pose on that path over the lowest one.", "rev-vdW-DF2": [1.37, 1.37, 1.0, 3.4, 5.0], "r²SCAN+rVV10": [1.51, 1.51, -0.5, 2.2, 4.0], "optB88-vdW": [1.35, 1.35, 1.2, 3.6, 5.2], "RPBE": [1.16, 1.16, 2.9, 4.9, 6.3], "log10_prefactor": 15.4}, {"step": "H* + O* → OH*", "times": "4", "rev-vdW-DF2": [1.12, 1.76, -4.9, -1.6, 0.7], "r²SCAN+rVV10": [1.17, 1.86, -5.9, -2.5, 0.0], "optB88-vdW": [1.12, 1.82, -5.4, -2.1, 0.3], "RPBE": [1.11, 1.74, -4.6, -1.4, 0.8], "bonds_at_the_saddle": "O–H 1.16 Å", "log10_prefactor": 13.9}]}, {"dose": "NH3", "sum": "4/3 NH3(g) → 2/3 N2(g) + 4 H*", "steps": [{"step": "NH3(g) → NH3*", "times": "4/3", "rev-vdW-DF2": [-1.12, 0.0, 5.3, 5.2, 5.2], "r²SCAN+rVV10": [-1.21, 0.0, 5.3, 5.2, 5.2], "optB88-vdW": [-1.12, 0.0, 5.3, 5.2, 5.2], "RPBE": [-0.67, 0.0, 5.3, 5.2, 5.2]}, {"step": "NH3* → NH2* + H*", "times": "4/3", "rev-vdW-DF2": [-0.83, 0.76, 5.8, 6.9, 7.7], "r²SCAN+rVV10": [-0.9, 0.78, 5.7, 6.8, 7.6], "optB88-vdW": [-0.82, 0.82, 5.2, 6.4, 7.3], "RPBE": [-0.65, 0.92, 4.1, 5.5, 6.5], "bonds_at_the_saddle": "N–H 1.33 Å", "log10_prefactor": 13.6}, {"step": "NH2* → NH* + H*", "times": "4/3", "rev-vdW-DF2": [-0.92, 0.52, 9.3, 10.0, 10.5], "r²SCAN+rVV10": [-1.03, 0.5, 9.5, 10.1, 10.6], "optB88-vdW": [-0.89, 0.59, 8.5, 9.3, 9.9], "RPBE": [-0.81, 0.62, 8.2, 9.1, 9.7], "bonds_at_the_saddle": "N–H 1.27 Å", "log10_prefactor": 14.5}, {"step": "NH* → H* + N*", "times": "4/3", "rev-vdW-DF2": [-0.2, 1.16, 2.6, 4.5, 5.9], "r²SCAN+rVV10": [-0.25, 1.21, 2.1, 4.1, 5.5], "optB88-vdW": [-0.2, 1.22, 2.0, 4.0, 5.4], "RPBE": [-0.2, 1.19, 2.4, 4.3, 5.7], "bonds_at_the_saddle": "N–H 1.30 Å", "log10_prefactor": 14.8}, {"step": "2 N* → N2*", "times": "2/3", "rev-vdW-DF2": [1.97, 2.59, -13.7, -8.9, -5.6], "r²SCAN+rVV10": [2.1, 2.78, -15.8, -10.7, -7.0], "optB88-vdW": [2.07, 2.63, -14.1, -9.3, -5.8], "RPBE": [2.01, 2.6, -13.8, -9.0, -5.6], "bonds_at_the_saddle": "N–N 1.82 Å", "log10_prefactor": 13.8}, {"step": "N2* → N2(g)", "times": "2/3", "rev-vdW-DF2": [1.61, 1.61, -0.6, 2.4, 4.4], "r²SCAN+rVV10": [1.8, 1.8, -2.6, 0.7, 3.0], "optB88-vdW": [1.5, 1.5, 0.6, 3.3, 5.2], "RPBE": [0.78, 0.78, 8.3, 9.7, 10.6], "log10_prefactor": 16.5}]}]}, "competing_reactions": {"fastest_steps_of_each_reactant_and_ligand": {"MoCl4*": [{"step": "MoCl4* → MoCl2* + 2 Cl*, with no saddle by assumption", "values": "as above"}, {"step": "MoCl4* → MoCl3* + Cl*", "rev-vdW-DF2": [0.23, 0.23, 10.5, 11.0, 11.2], "r²SCAN+rVV10": [0.25, 0.25, 10.2, 10.8, 11.1], "optB88-vdW": [0.23, 0.23, 10.4, 10.9, 11.2], "RPBE": [0.02, 0.16, 10.8, 11.0, 11.3], "bonds_at_the_saddle": "Mo–Cl 3.28 Å", "log10_prefactor": 13.0}, {"step": "MoCl4* → MoCl4(g)", "rev-vdW-DF2": [5.74, 5.74, -42.1, -31.6, -24.3], "r²SCAN+rVV10": [5.91, 5.91, -43.9, -33.1, -25.5], "optB88-vdW": [5.64, 5.64, -41.0, -30.7, -23.5], "RPBE": [3.59, 3.59, -19.2, -12.7, -8.2], "log10_prefactor": 18.9}], "O2*": [{"step": "O2* → 2 O*", "rev-vdW-DF2": [-6.85, 0.08, 11.6, 11.7, 11.8], "r²SCAN+rVV10": [-7.38, 0.05, 11.9, 12.0, 12.1], "optB88-vdW": [-6.89, 0.08, 11.6, 11.8, 11.9], "RPBE": [-6.29, 0.14, 11.0, 11.2, 11.4], "bonds_at_the_saddle": "O–O 1.30 Å", "log10_prefactor": 12.4}, {"step": "O2* → O2(g)", "rev-vdW-DF2": [1.65, 1.65, -1.2, 1.7, 3.7], "r²SCAN+rVV10": [1.42, 1.42, 1.2, 3.7, 5.4], "optB88-vdW": [1.7, 1.7, -1.8, 1.2, 3.3], "RPBE": [1.24, 1.24, 3.1, 5.3, 6.8], "log10_prefactor": 16.2}], "NH3*": [{"step": "NH3* + N* → NH2* + NH*", "rev-vdW-DF2": [-0.63, 0.58, 7.3, 8.1, 8.7], "r²SCAN+rVV10": [-0.65, 0.62, 7.0, 7.8, 8.4], "optB88-vdW": [-0.62, 0.6, 7.1, 7.9, 8.5], "RPBE": [-0.45, 0.7, 6.1, 7.1, 7.8], "bonds_at_the_saddle": "N–H 1.22 Å, N–H 1.45 Å", "log10_prefactor": 13.2}, {"step": "NH3* → NH2* + H*", "values": "as above"}, {"step": "NH3* → NH3(g)", "rev-vdW-DF2": [1.12, 1.12, 4.3, 6.2, 7.5], "r²SCAN+rVV10": [1.21, 1.21, 3.3, 5.4, 6.8], "optB88-vdW": [1.12, 1.12, 4.3, 6.2, 7.4], "RPBE": [0.67, 0.67, 9.1, 10.2, 10.8], "log10_prefactor": 16.0}]}, "the_precursor_alone": {"about": "One dose and purge of the precursor on the clean face at 400 °C, in rev-vdW-DF2's simulation.", "gases_given_off_less_taken_up_per_nm2": {"MoCl4(g)": -2.7, "MoCl3(g)": 0.22}, "left_on_each_nm2": {"Cl*": 10}, "doubt": "For its gases to leave at 400 °C, the model's crowding has to weaken their binding: MoCl3's by at least 2.3 eV. On a real face they may stay, or react in another way.", "one_of_its_routes": "MoCl4(g) → Mo(s) + 4 Cl*", "steps": [{"step": "MoCl4(g) → MoCl4*", "values": "as above"}, {"step": "MoCl4* → MoCl2* + 2 Cl*, with no saddle by assumption", "values": "as above"}, {"step": "MoCl2* → MoCl* + Cl*", "values": "as above"}, {"step": "MoCl* → Mo* + Cl*", "values": "as above"}, {"step": "Mo* → Mo(s)", "values": "as above"}]}, "by_thermodynamics": {"about": "Each reactant's most favourable overall reaction by itself or with the film, whatever its rate, among the calculated solids and this network's gases, by rev-vdW-DF2's free energy at 300 °C.", "MoCl4": {"reaction": "Mo(s) + MoCl4(g) → 2 MoCl2(s)", "electronic energy, and free energy at 200, 300 and 400 °C with each gas at 1 bar, in eV": {"rev-vdW-DF2": [-2.56, -1.34, -1.11, -0.87], "r²SCAN+rVV10": [-2.52, -1.3, -1.07, -0.83], "optB88-vdW": [-2.7, -1.48, -1.25, -1.01], "RPBE": [-1.09, 0.12, 0.36, 0.59]}, "agreement": "The functionals disagree on the sign at 300 °C, where they differ by up to 1.61 eV, or 170% of its mean size."}, "O2": {"reaction": "Mo(s) + O2(g) → MoO2(s)", "electronic energy, and free energy at 200, 300 and 400 °C with each gas at 1 bar, in eV": {"rev-vdW-DF2": [-6.27, -5.32, -5.13, -4.94], "r²SCAN+rVV10": [-6.48, -5.53, -5.34, -5.15], "optB88-vdW": [-6.56, -5.61, -5.42, -5.23], "RPBE": [-5.19, -4.23, -4.04, -3.86]}, "agreement": "The functionals agree on the sign at 300 °C, where they differ by up to 1.38 eV, or 28% of its mean size."}, "NH3": {"reaction": "2 Mo(s) + NH3(g) → Mo2N(s) + 3/2 H2(g)", "electronic energy, and free energy at 200, 300 and 400 °C with each gas at 1 bar, in eV": {"rev-vdW-DF2": [-0.29, -0.78, -0.82, -0.86], "r²SCAN+rVV10": [-0.12, -0.61, -0.64, -0.69], "optB88-vdW": [-0.35, -0.84, -0.88, -0.92], "RPBE": [0.37, -0.12, -0.16, -0.2]}, "agreement": "The functionals agree on the sign at 300 °C, where they differ by up to 0.72 eV, or 115% of its mean size."}}, "decomposition_in_the_gas": {"method": "Single points in Gaussian bases in our DFT code, on PBE0-D3(BJ) structures, for the single steps that a search with the learned potential OrbMol-v2 found likeliest. Saddles have transition-state theory's rates, and bonds that break without one a ceiling, from rejoining at every collision. The rates are for 10 Pa of the vapour in 100 Pa of N2, and are forward ones alone, so less is lost where the products rejoin. Surfaces, chains and routes of several steps aren't counted, and can be far faster. Against 5 measured rates of silanes' and aluminium alkyls' eliminations at high pressure, the rates were off by a mean factor of 18.1 in ωB97M-V, 19.8 in PBE0-D3(BJ) and 86.0 in r²SCAN-D4. As free-energy barriers, in ωB97M-V, 8 differences between them of over 0.2 eV (0.68 on average) were 29% off, and 100% had the right sign. So ωB97M-V missed our pass mark (tenfold, with differences under 50% off and 85% right in sign). No transition metal's rate was checked, nor the slowing at low pressure. These rates aren't in the simulation.", "MoCl4": {"fastest_at_400_°C": "MoCl4 → MoCl3 + Cl", "log10 of a ceiling on the calculated channels' forward rate per second at 200, 300 and 400 °C": {"ωB97M-V": [-19.1, -13.3, -9.4], "PBE0-D3(BJ)": [-20.2, -14.2, -10.2], "r²SCAN-D4": [-22.6, -16.1, -11.7], "ωB97M(2)": [-20.0, -14.1, -10.0], "CCSD(T)": [-18.8, -13.1, -9.2]}}, "O2": {"fastest_at_400_°C": "O2 → 2 O", "log10 of a ceiling on the calculated channels' forward rate per second at 200, 300 and 400 °C": {"ωB97M-V": [-48.3, -38.7, -32.0], "PBE0-D3(BJ)": [-49.1, -39.4, -32.5], "r²SCAN-D4": [-51.4, -41.2, -34.1], "ωB97M(2)": [-47.9, -38.4, -31.7], "CCSD(T)": [-45.8, -36.6, -30.2]}}, "NH3": {"fastest_at_400_°C": "NH3 → NH2 + H", "log10 of a ceiling on the calculated channels' forward rate per second at 200, 300 and 400 °C": {"ωB97M-V": [-38.2, -29.6, -23.6], "PBE0-D3(BJ)": [-36.8, -28.6, -22.7], "r²SCAN-D4": [-36.3, -28.1, -22.3], "ωB97M(2)": [-38.4, -29.8, -23.8], "CCSD(T)": [-37.9, -29.4, -23.5]}}}}, "simulated_growth": {"about": "Simulated every 25 °C. Growth is the metal's atoms a nm² in the last cycle, and counts from 0.15. It's unlimited, as in chemical vapour deposition, if it's over 30 or if a dose of the precursor by itself still deposits over a quarter as much after 200 to 1,900 s of it, on the shared steps, which lack any traps or routes that this cycle's add. That deposit may then still be changing, by tenfold or more. What one reactant deposits otherwise is named at about that share, and etching is a net loss of the metal. Such rates assume an endless supply of gas. Self-limited growth needn't be saturated, since the cycle may clear the residues that stop a reactant by itself. A window is where growth is self-limited, the metal's share of the deposit is within 9 at.% of the film's, the precursor doesn't go on depositing with its residues, and no foreign solid is named. One is named only if it's favoured at the end of every dose (in unlimited growth, of the precursor's), among the elements and the incomplete set of compounds, nearly all binary, that were calculated. The face also has to hold over one atom a nm² of each of its foreign elements, even if only in whole ligands, so a solid may be favoured within a window too. Of several, the one that gains most for each of its atoms is named, though another may be more stable. All four functionals put every checked deposition from a halide, a carbonyl or RuO4 too far uphill, by about half of its enthalpy's mean size, so a lack of growth, or etching, may be false even where they agree.", "doubt": "Near or below the simulated amounts of O*, DFT's layers rebuild the face or react, so their saturation is unsure, and a real face may go on reacting.", "rev-vdW-DF2": {"outcomes": {"50 to 575 °C": "no growth of Mo, with solid MoO2 favoured", "600 to 650 °C": "etching"}, "°C": [100, 150, 200, 250, 300, 350, 400], "Mo in a cycle": [0, 0, 0, 0, 0, 0, 0], "Mo from the precursor alone": [0, 0, 0.0066, 0.013, 0, 0, 0], "at_400_°C_where_the_cycles_give_no_growth": {"left_on_each_nm2": {"O*": 15, "N*": 8.7}}}, "r²SCAN+rVV10": {"outcomes": {"50 to 600 °C": "no growth of Mo, with solid MoO2 favoured", "625 °C": "etching, with solid MoO2 favoured", "650 °C": "etching"}, "°C": [100, 150, 200, 250, 300, 350, 400], "Mo in a cycle": [0, 0, 0, 0, 0, 0, 0], "Mo from the precursor alone": [0, 0, 0, 0.029, 0.0061, 0, 0], "at_400_°C_where_the_cycles_give_no_growth": {"left_on_each_nm2": {"O*": 15, "N*": 10}}}, "optB88-vdW": {"outcomes": {"50 to 650 °C": "no growth of Mo, with solid MoO2 favoured"}, "°C": [100, 150, 200, 250, 300, 350, 400], "Mo in a cycle": [0, 0, 0, 0, 0, 0, 0], "Mo from the precursor alone": [0, 0, 0.0062, 0.011, 0, 0, 0], "at_400_°C_where_the_cycles_give_no_growth": {"left_on_each_nm2": {"O*": 16, "N*": 8.1}}}, "RPBE": {"outcomes": {"50 to 300 °C": "no growth of Mo, with solid Mo4O11 favoured", "325 to 400 °C": "no growth of Mo", "425 to 650 °C": "etching"}, "°C": [100, 150, 200, 250, 300, 350, 400], "Mo in a cycle": [0, 0, 0, 0, 0, 0, -0.052], "Mo from the precursor alone": [0, 0, 0, 0, 0, -0.083, -1.9], "at_400_°C_where_the_cycles_give_no_growth": {"left_on_each_nm2": {"O*": 14, "N*": 7.8}}}, "rev-vdW-DF2, if every adsorbate crowds every other": {"50 to 600 °C": "no growth of Mo, with solid MoO2 favoured", "625 to 650 °C": "etching"}, "rev-vdW-DF2, if a metal atom can join or leave the film with one halogen, as at a kink": {"50 to 575 °C": "no growth of Mo, with solid MoO2 favoured", "600 to 650 °C": "etching"}}, "one_simulated_cycle": {"about": "Cycle 3 of rev-vdW-DF2's simulation at 400 °C, on each nm². Only the largest amounts are given.", "doses": [{"dose": "MoCl4", "gases_given_off_less_taken_up": {"N2(g)": 0.18, "MoCl4(g)": -0.082, "MoOCl4(g)": 0.082}, "left_after_its_purge": {"O*": 15, "N*": 8.3}}, {"dose": "O2", "gases_given_off_less_taken_up": {"N2(g)": 0.12, "O2(g)": -0.084}, "left_after_its_purge": {"O*": 15, "N*": 8.1}}, {"dose": "NH3", "gases_given_off_less_taken_up": {"H2(g)": 2.7, "NH3(g)": -1.8, "N2(g)": 0.61, "O2(g)": 0.04}, "left_after_its_purge": {"O*": 15, "N*": 8.7}}]}, "simulated_window_up_to_400_°C": {"rev-vdW-DF2": "none", "r²SCAN+rVV10": "none", "optB88-vdW": "none", "RPBE": "none", "agreement": "No functional has one.", "rev-vdW-DF2, if every adsorbate crowds every other": "none", "rev-vdW-DF2, if the steps whose tops weren't found have no barrier": "none", "rev-vdW-DF2, if a metal atom can join or leave the film with one halogen, as at a kink": "none"}}